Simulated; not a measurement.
{"formula": "BiScS2", "space_group": "P3m1", "property": "Bader charges", "method": {"name": "r²SCAN+rVV10, with Bader's analysis of the density", "program": "our DFT code", "known_error": "In our tests on over 100 crystals, our DFT code's and VASP's mean charges of an element differed by 0.01 e in the median, and by about 0.3 e at most, in perchlorates, where our DFT code's match a calculation with all the electrons."}, "notes": ["Sites are numbered by element in the order of the structure's list, and are given only where an element's atoms differ by 0.05 e or more.", "A Bader charge is not an oxidation state: in a salt it's usually smaller, and in an alloy it also counts how the atoms share the space.", "Our own script averages the atoms' charges, and gives any maximum of the density on a bond between two like atoms of a non-metal or metalloid to those atoms.", "Electrons between the atoms, as in an electride, count as an atom's unless the density has a maximum there.", "The values leave out spin–orbit coupling."], "values": {"mean_charges_e": {"Bi": 0.54, "Sc": 1.85, "S": -1.19}, "charges_of_unlike_sites_e": {"S1": -1.15, "S2": -1.24}, "mean_basin_volumes_Å3": {"Bi": 31.6, "Sc": 9.8, "S": 26.7}}, "structure": {"cell": {"a": 3.643, "c": 8.24}, "sites": [["Bi", "1a", 0, 0, 0], ["Sc", "1b", "1/3", "2/3", 0.4976], ["S", "1a", 0, 0, 0.3158], ["S", "1c", "2/3", "1/3", 0.6668]], "relaxed_in": "r²SCAN+rVV10", "starting_structure": "a calculated one from the Alexandria database"}, "ground_state": {"method": "r²SCAN+rVV10", "program": "our DFT code", "energy_above_hull_meV_per_atom": 77, "magnetic_order": "none"}, "run_times": {"this_property": ["Our DFT code, r²SCAN+rVV10 single point with Bader charges (4 atoms, 2,592 k-points): 30 s on 4 vCPUs (Intel Xeon)."]}}